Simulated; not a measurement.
{"formula": "RuPt4", "space_group": "R-3m", "property": "Bader charges", "method": {"name": "r²SCAN, with Bader's analysis of the density", "program": "our DFT code", "known_error": "In our tests on over 100 crystals, our DFT code's and VASP's mean charges of an element differed by 0.01 e in the median, and by about 0.3 e at most, in perchlorates, where our DFT code's match a calculation with all the electrons."}, "notes": ["Sites are numbered by element in the order of the structure's list, and are given only where an element's atoms differ by 0.05 e or more.", "A Bader charge is not an oxidation state: in a salt it's usually smaller, and in an alloy it also counts how the atoms share the space.", "Our own script averages the atoms' charges, and gives any maximum of the density on a bond between two like atoms of a non-metal or metalloid to those atoms.", "Electrons between the atoms, as in an electride, count as an atom's unless the density has a maximum there.", "The values leave out spin–orbit coupling."], "values": {"mean_charges_e": {"Ru": 0.33, "Pt": -0.08}, "charges_of_unlike_sites_e": {"Pt1": -0.04, "Pt2": -0.12}, "mean_basin_volumes_Å3": {"Ru": 13.3, "Pt": 15.3}}, "structure": {"cell": {"a": 2.762, "c": 33.903}, "sites": [["Ru", "3a", 0, 0, 0], ["Pt", "6c", 0, 0, 0.2011], ["Pt", "6c", 0, 0, 0.397]], "relaxed_in": "r²SCAN", "starting_structure": "a calculated one from the Alexandria database"}, "ground_state": {"method": "r²SCAN", "program": "our DFT code", "energy_above_hull_meV_per_atom": 20, "magnetic_order": "none"}, "run_times": {"this_property": ["Our DFT code, r²SCAN single point with Bader charges (5 atoms, 1,568 k-points): 19 s on 4 vCPUs (AMD EPYC)."]}}